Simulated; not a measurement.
{"formula": "VRuIrZn", "space_group": "F-43m", "property": "Bader charges", "method": {"name": "r²SCAN, with Bader's analysis of the density", "program": "our DFT code", "known_error": "In our tests on over 100 crystals, our DFT code's and VASP's mean charges of an element differed by 0.01 e in the median, and by about 0.3 e at most, in perchlorates, where our DFT code's match a calculation with all the electrons."}, "notes": ["A Bader charge is not an oxidation state: in a salt it's usually smaller, and in an alloy it also counts how the atoms share the space.", "Our own script averages the atoms' charges, and gives any maximum of the density on a bond between two like atoms of a non-metal or metalloid to those atoms.", "Electrons between the atoms, as in an electride, count as an atom's unless the density has a maximum there.", "The values leave out spin–orbit coupling."], "values": {"mean_charges_e": {"V": 1.31, "Ru": -0.51, "Ir": -1.21, "Zn": 0.41}, "mean_basin_volumes_Å3": {"V": 8.8, "Ru": 15.9, "Ir": 18.8, "Zn": 9.9}}, "structure": {"cell": {"a": 5.979}, "sites": [["V", "4a", 0, 0, 0], ["Ru", "4c", 0.25, 0.25, 0.25], ["Ir", "4d", 0.75, 0.75, 0.75], ["Zn", "4b", 0.5, 0.5, 0.5]], "relaxed_in": "r²SCAN", "starting_structure": "a calculated one from the Alexandria database"}, "ground_state": {"method": "r²SCAN", "program": "our DFT code", "energy_above_hull_meV_per_atom": 0, "magnetic_order": "none"}, "run_times": {"this_property": ["Our DFT code, r²SCAN single point with Bader charges (4 atoms, 16×16×16 k-mesh): 15 s on 4 vCPUs (AMD EPYC)."]}}